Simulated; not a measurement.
{"formula": "Zr3Ir2PdZnGa2", "space_group": "Amm2", "property": "relaxed structure and formation energy", "method": {"name": "r²SCAN", "program": "dft", "known_error": "On alloys and other crystals with few anions or none in our tests, it missed measured formation enthalpies by 0.05 eV per atom and volumes by 1.5% on average. Its competing phases and elements may have used any of our builds. Put on one zero, their energies agreed within 0.13 meV per atom in nine of ten, but about one magnetic run in fifty ended in another state."}, "notes": ["The values with spin–orbit coupling rest on a further run, with no atom moved. All the others leave it out.", "The hull is built from a list of measured and predicted phases of these elements, in the same method. Most of those were relaxed by a learned potential and then loosely by DFT, which in a few left the potential's cell as it was.", "In our tests the cohesive energies of 22 transition metals missed by 0.4 eV per atom on average, and a compound carries its elements' errors in proportion.", "The states at the Fermi level are averaged over about 0.1 eV.", "A label such as Zr1 counts that element's sites, in the structure's order.", "Our list of phases has no other structure of this formula, so none was compared."], "values": {"formation_energy_eV_per_atom": -0.857, "energy_above_hull_meV_per_atom": 0, "cohesive_energy_eV_per_atom": 5.59, "band_gap_eV": 0.0, "states_at_fermi_level_per_eV_per_atom": 0.44, "unenhanced_sommerfeld_coefficient_mJ_per_K2_per_mol_of_atoms": 1.03, "density_g_per_cm3": 10.44, "volume_Å3_per_atom": 17.14, "magnetic_order": "none", "formation_energy_with_spin_orbit_eV_per_atom": -0.854, "band_gap_with_spin_orbit_eV": 0.0, "states_at_fermi_level_with_spin_orbit_per_eV_per_atom": 0.47, "dimensions_of_bonding": 3, "is_polar": true, "nearest_neighbours_Å": {"Pd–Ga": 2.57, "Pd–Zn": 2.61, "Ir–Ga": 2.67, "Zr–Ir": 2.78}, "neighbours": {"Zr1": "4 Ir at 2.79 Å, 2 Zn at 2.90 Å, 1 Pd at 2.93 Å, 4 Ga at 3.10 Å and 2 Zr at 3.37 Å", "Zr2": "4 Ir (2 at 2.78 and 2 at 2.79 Å), 1 Pd at 2.92 Å, 4 Ga (2 at 2.94 and 2 at 3.09 Å), 2 Zn at 3.06 Å and 2 Zr at 3.37 Å", "Ir": "2 Ga at 2.67 and 2.69 Å, 1 Zn at 2.70 Å and 6 Zr (2 at 2.78 and 4 at 2.79 Å)", "Pd": "4 Ga at 2.57 Å, 2 Zn at 2.61 Å and 3 Zr (2 at 2.92 and 1 at 2.93 Å)", "Zn": "2 Pd at 2.61 Å, 2 Ir at 2.70 Å and 6 Zr (2 at 2.90 and 4 at 3.06 Å)", "Ga": "2 Pd at 2.57 Å, 2 Ir at 2.67 and 2.69 Å and 6 Zr (2 at 2.94, 2 at 3.09 and 2 at 3.10 Å)"}, "shortest_distances_of_other_pairs_Å": {"Ir–Ir": 3.37, "Pd–Pd": 3.37, "Zn–Zn": 3.37, "Ga–Ga": 3.37, "Zn–Ga": 3.4}, "lowest_mixture_of_other_formulas": [{"formula": "ZrIrGa", "space_group": "P-62m", "share_of_atoms": 0.333, "formation_energy_eV_per_atom": -0.932, "structure_is_by_analogy": true}, {"formula": "ZrPdGa", "space_group": "P2_1/m", "share_of_atoms": 0.333, "formation_energy_eV_per_atom": -0.814, "structure_is_by_analogy": true}, {"formula": "ZrIrZn", "space_group": "Cmcm", "share_of_atoms": 0.333, "formation_energy_eV_per_atom": -0.81, "structure_is_from": "Alexandria"}], "energy_above_that_mixture_meV_per_atom": -4}, "structure": {"cell": {"a": 3.369, "b": 12.574, "c": 7.282}, "sites": [["Zr", "2a", 0, 0, 0], ["Zr", "4d", 0, 0.1993, 0.3915], ["Ir", "4e", 0.5, 0.1682, 0.0927], ["Pd", "2a", 0, 0, 0.5979], ["Zn", "2b", 0.5, 0, 0.3237], ["Ga", "4e", 0.5, 0.1343, 0.7286]], "relaxed_in": "r²SCAN", "before_relaxation": {"source": "a calculated one from the Open Quantum Materials Database", "space_group": "Amm2", "cell": {"a": 3.475, "b": 12.526, "c": 7.261}, "sites": [["Zr", "2a", 0, 0, 0], ["Zr", "4d", 0, 0.2025, 0.384], ["Ir", "4e", 0.5, 0.168, 0.0876], ["Pd", "2a", 0, 0, 0.5921], ["Zn", "2b", 0.5, 0, 0.3228], ["Ga", "4e", 0.5, 0.1326, 0.7216]]}}, "notes_on_the_results": {"notes": ["DFT reaches this structure both by itself and after a learned potential has taken the relaxation's first steps. No distortion of lower symmetry was looked for, except any that an order of spins or orbitals brings, so the crystal may be unstable against one.", "The formation energy is relative to ω-Zr (lower in r²SCAN than its usual form), fcc Ir, fcc Pd (ferromagnetic in r²SCAN, unlike the real metal; the moments lower that metal by about 10 meV per Pd atom), hcp Zn and α-Ga.", "No lower state came from starting with parallel or opposed spins."]}, "run_times": {"relaxation_and_ground_state": ["The learned potential PET-MAD, first guess at the structure, which DFT may not use (9 atoms): 10 s on 4 vCPUs (AMD EPYC).", "r²SCAN single point, 10 runs (9 atoms): from 14 s (240 k-points, light settings) to 44 s (600 k-points) on 4 vCPUs (AMD EPYC), summing to 4.0 min.", "r²SCAN single point, 5 runs (spin-polarised, light settings): from 14 s (9 atoms, 224 k-points) to 21 s (18 atoms, 120 k-points) on 16 vCPUs (AMD EPYC), summing to 90 s.", "r²SCAN relaxation (9 atoms, 240 k-points, 8 steps): 17 s on 16 vCPUs (AMD EPYC).", "r²SCAN relaxation (9 atoms, 120 k-points, 5 steps): 27 s on 4 vCPUs (AMD EPYC).", "r²SCAN single point with band energies (9 atoms, 288 k-points, bands at 228 k-points): 11 s on 16 vCPUs (AMD EPYC).", "r²SCAN single point with density of states (9 atoms, 144 k-points, 1,152-point k-mesh for the density of states): 13 s on 16 vCPUs (AMD EPYC).", "r²SCAN+SOC single point with density of states (9 atoms, 144 k-points, 1,152-point k-mesh for the density of states): 34 s on 16 vCPUs (AMD EPYC).", "Together these used 62 vCPU-minutes."]}}